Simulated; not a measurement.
{"formula": "CaLaNiPd", "space_group": "Amm2", "property": "orbital make-up of the electronic states", "method": {"name": "r²SCAN, with Löwdin's projections of the states", "program": "our DFT code", "known_error": "In our tests on 61 crystals, our DFT code and VASP agreed within 0.05 eV on a centre and 1 point on a share nine times in ten, but another choice of orbitals often changes a share by 10 to 60% of itself, and typically moves a centre by 0.1 eV, or by 0.3 for an early metal's d and 0.7 for a metal's p."}, "notes": ["Our DFT code projects the states on free atoms' orbitals, made orthogonal by Löwdin's method, and our own script averages over energy, so counts and shares are approximate.", "A shell's centre is the mean energy of the middle 80% of its filled states, over all its element's atoms, and its marks are the means around their 10% and 90% points. Its count includes its share of the bonds, so a formally empty shell has one too.", "Energies are from the Fermi level, and states are counted down to −12 eV, or −17 for La 5d. A shell may have gaps between its marks, so its centre is a mean and needn't be a level. Weight in a distant band can pull a mark far out, and the centre too.", "Densities of states are of both spins, and are converged to about 5%, except beside narrow peaks and in dips. Those at the Fermi level are averaged over about 0.1 eV, so beside a steep edge they take in its tail.", "The rest of the states lies in shells that aren't named, such as most elements' outer s, or in no orbital, as between the atoms. Most metals' empty p shells aren't projected on, so their neighbours' counts and shares take in part of that weight.", "The empty d shell of Ca is projected on for the shares, and not for the counts.", "The d shells of Ca and La are wide enough to take in part of the neighbours' states, so their weight in the filled states and at the Fermi level can be too high.", "The f shell of La is empty in the free atom, so its count is mixed in from other states, and its weight in the filled states and at the Fermi level depends much on the projection."], "values": {"filled_shells": {"La 5d": {"electrons_per_atom": 2.3, "centre_eV": -2.09, "lower_mark_eV": -3.8, "upper_mark_eV": -0.5}, "La 4f": {"electrons_per_atom": 0.2, "centre_eV": -1.66, "lower_mark_eV": -3.5, "upper_mark_eV": -0.3}, "Ni 3d": {"electrons_per_atom": 8.9, "centre_eV": -1.54, "lower_mark_eV": -2.6, "upper_mark_eV": -1.1}, "Pd 4d": {"electrons_per_atom": 9.5, "centre_eV": -3.3, "lower_mark_eV": -3.8, "upper_mark_eV": -2.0}}, "states_at_the_fermi_level_per_eV_per_atom": 0.56, "mean_states_per_eV_per_atom_in_ranges_from_the_fermi_level": {"−1.5 to 0 eV": 1.19, "−0.3 to 0 eV": 0.46, "0 to 0.3 eV": 0.66, "0 to 1.5 eV": 0.91}, "shares_at_the_fermi_level_percent": {"La 5d": 35, "Ca 3d": 14, "Ni 3d": 13, "Pd 4d": 4, "La 4f": 3, "the rest": 30}, "states_at_the_fermi_level_per_eV_per_atom_of_its_element": {"Ca 3d": 0.32, "La 5d": 0.78, "La 4f": 0.075, "Ni 3d": 0.29, "Pd 4d": 0.095}}, "structure": {"cell": {"a": 4.2, "b": 3.991, "c": 11.102}, "sites": [["Ca", "2a", 0, 0, 0], ["La", "2b", 0.5, 0, 0.2783], ["Ni", "2a", 0, 0, 0.7165], ["Pd", "2b", 0.5, 0, 0.5694]], "relaxed_in": "r²SCAN", "starting_structure": "a calculated one from the Alexandria database"}, "ground_state": {"method": "r²SCAN", "program": "our DFT code", "energy_above_hull_meV_per_atom": 48, "magnetic_order": "none"}, "notes_on_the_results": {"notes": ["Within 1.5 eV of the Fermi level the density of states, per eV and atom and averaged over about 0.1 eV, is highest (3.65) at −1.40 eV. It stays above half of that from −1.78 to −1.12 eV, which reaches beyond those 1.5 eV. Within 1.5 eV of the Fermi level it is lowest (0.21) at −0.60 eV."]}, "run_times": {"this_property": ["Our DFT code, r²SCAN single point with density of states, 2 runs (4 atoms, 900 k-points, 5,184-point k-mesh for the density of states): 28 to 29 s each on 16 vCPUs (AMD EPYC).", "Of these, the runs added for the analysis of the shells (methods run: r²SCAN) used 7.5 vCPU-minutes.", "Of these, the runs added for the analysis of the Fermi level (methods run: r²SCAN) used 7.7 vCPU-minutes.", "A calculation may also rest on runs that weren't added for it."]}}